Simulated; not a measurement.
{"formula": "V5Mo4Ni", "space_group": "P4/mmm", "property": "relaxed structure and formation energy", "method": {"name": "r²SCAN", "program": "dft", "known_error": "On magnetic metals in our tests, it missed measured formation enthalpies by 0.08 eV per atom and volumes by 2% on average. Its competing phases and elements may have used any of our builds. Put on one zero, their energies agreed within 0.13 meV per atom in nine of ten, but about one magnetic run in fifty ended in another state."}, "notes": ["A learned potential took the relaxation's first steps, and DFT finished it. No distortion of lower symmetry was looked for, except any that an order of spins or orbitals brings, so the crystal may be unstable against one.", "The hull is built from a list of measured and predicted phases of these elements, in the same method. Most of those were relaxed by a learned potential and then loosely by DFT, which in a few left the potential's cell as it was.", "In our tests the cohesive energies of 22 transition metals missed by 0.4 eV per atom on average, and a compound carries its elements' errors in proportion.", "The states at the Fermi level are averaged over about 0.1 eV.", "A label such as V1 counts that element's sites, in the structure's order.", "The formation energy is relative to bcc V, bcc Mo and ferromagnetic fcc Ni.", "Our list of phases has no other structure of this formula, so none was compared.", "r²SCAN can give a metal moments that are too large, or that the real one lacks, and can choose the wrong order."], "caution": "Some of these results are doubtful; see the notes after them.", "structure": {"cell": {"a": 3.053, "c": 14.92}, "sites": [["V", "1a", 0, 0, 0], ["V", "2g", 0, 0, 0.2058], ["V", "2g", 0, 0, 0.4062], ["Mo", "2h", 0.5, 0.5, 0.1023], ["Mo", "2h", 0.5, 0.5, 0.3082], ["Ni", "1d", 0.5, 0.5, 0.5]], "relaxed_in": "r²SCAN", "before_relaxation": {"source": "a calculated one from the Alexandria database", "space_group": "P4/mmm", "cell": {"a": 3.072, "c": 14.99}, "sites": [["V", "1a", 0, 0, 0], ["V", "2g", 0, 0, 0.2059], ["V", "2g", 0, 0, 0.4057], ["Mo", "2h", 0.5, 0.5, 0.1024], ["Mo", "2h", 0.5, 0.5, 0.3087], ["Ni", "1d", 0.5, 0.5, 0.5]]}}, "values": {"formation_energy_eV_per_atom": -0.104, "energy_above_hull_meV_per_atom": 47, "cohesive_energy_eV_per_atom": 5.16, "band_gap_eV": 0.0, "states_at_fermi_level_per_eV_per_atom": 0.73, "unenhanced_sommerfeld_coefficient_mJ_per_K2_per_mol_of_atoms": 1.73, "density_g_per_cm3": 8.33, "volume_Å3_per_atom": 13.9, "magnetic_order": "ferromagnetic", "kind_of_order_is_decided_in_this_method": false, "net_moment_μB_per_formula_unit": 1.53, "dimensions_of_bonding": 3, "is_polar": false, "nearest_neighbours_Å": {"V–Ni": 2.57, "V–Mo": 2.61}, "neighbours": {"V1": "8 Mo at 2.64 Å and 6 V (4 at 3.05 and 2 at 3.07 Å)", "V2": "8 Mo (4 at 2.64 and 4 at 2.65 Å) and 6 V (1 at 2.99, 4 at 3.05 and 1 at 3.07 Å)", "V3": "4 Ni at 2.57 Å, 4 Mo at 2.61 Å and 6 V (1 at 2.80, 1 at 2.99 and 4 at 3.05 Å)", "Mo1": "8 V (4 at 2.64 and 4 at 2.65 Å) and 6 Mo (5 at 3.05 and 1 at 3.07 Å)", "Mo2": "8 V (4 at 2.61 and 4 at 2.64 Å), 1 Ni at 2.86 Å and 5 Mo (4 at 3.05 and 1 at 3.07 Å)", "Ni": "8 V at 2.57 Å and 2 Mo at 2.86 Å"}, "shortest_distances_of_other_pairs_Å": {"Ni–Ni": 3.05}, "lowest_mixture_of_other_formulas": [{"formula": "V2Mo3", "space_group": "R-3m", "share_of_atoms": 0.667, "formation_energy_eV_per_atom": -0.137, "structure_is_from": "Alexandria"}, {"formula": "V3Ni", "space_group": "Pm-3n", "share_of_atoms": 0.222, "formation_energy_eV_per_atom": -0.17, "structure_is_from": "the Materials Project"}, {"formula": "V3Ni2", "space_group": "P2/m", "share_of_atoms": 0.111, "formation_energy_eV_per_atom": -0.192, "structure_is_from": "the Materials Project"}], "energy_above_that_mixture_meV_per_atom": 47}, "notes_on_the_results": {"notes": ["Another state ties with parallel spins, which are shown by convention.", "The magnetic order is undecided, since the lowest states are too close to rank with confidence."]}, "run_times": {"relaxation_and_ground_state": ["The learned potential PET-OMat, first guess at the structure, which DFT may not use (10 atoms): 9 s on 4 vCPUs (AMD EPYC).", "r²SCAN single point, 12 runs (10 atoms): from 14 s to 31 s (both of those: 324 k-points, spin-polarised, light settings) on 4 vCPUs (AMD EPYC), summing to 4.2 min.", "r²SCAN single point, 7 runs (spin-polarised): from 11 s (10 atoms, 676 k-points) to 38 s (20 atoms, 200 k-points, light settings) on 16 vCPUs (AMD EPYC), summing to 3.2 min.", "r²SCAN relaxation, 3 runs (spin-polarised): from 13 s (10 atoms, 288 k-points, 5 steps) to 50 s (20 atoms, 338 k-points, 4 steps) on 16 vCPUs (AMD EPYC), summing to 83 s.", "r²SCAN single point, 2 runs (20 atoms, 200 k-points, spin-polarised, light settings): 1.7 to 2.2 min each on 16 vCPUs (AMD EPYC).", "r²SCAN single point with band energies (10 atoms, 676 k-points, bands at 162 k-points, spin-polarised): 26 s on 16 vCPUs (AMD EPYC).", "Together these used 2.7 vCPU-hours."]}}